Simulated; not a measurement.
{"formula": "Ho7Co4InGe12", "space_group": "P4/m", "property": "orbital make-up of the electronic states", "method": {"name": "r²SCAN, with Löwdin's projections of the states", "program": "our DFT code", "known_error": "In our tests on 61 crystals, our DFT code and VASP agreed within 0.05 eV on a centre and 1 point on a share nine times in ten, but another choice of orbitals often changes a share by 10 to 60% of itself, and typically moves a centre by 0.1 eV, or by 0.3 for an early metal's d and 0.7 for a metal's p."}, "notes": ["Our DFT code projects the states on free atoms' orbitals, made orthogonal by Löwdin's method, and our own script averages over energy, so counts and shares are approximate.", "A shell's centre is the mean energy of the middle 80% of its filled states, over all its element's atoms, and its marks are the means around their 10% and 90% points. Its count includes its share of the bonds, so a formally empty shell has one too.", "Energies are from the Fermi level, and states are counted down to −12 eV, or −17 for Ho 5d, In 5s, In 5p, Ge 4s and Ge 4p. A shell may have gaps between its marks, so its centre is a mean and needn't be a level. Weight in a distant band can pull a mark far out, and the centre too.", "Densities of states are of both spins, and are converged to about 5%, except beside narrow peaks and in dips. Those at the Fermi level are averaged over about 0.1 eV, so beside a steep edge they take in its tail.", "The rest of the states lies in shells that aren't named, such as most elements' outer s, or in no orbital, as between the atoms. Most metals' empty p shells aren't projected on, so their neighbours' counts and shares take in part of that weight.", "The d shell of Ho is wide enough to take in part of the neighbours' states, so its weight in the filled states and at the Fermi level can be too high.", "These states are calculated without spin–orbit coupling, which would split In 5p.", "The remaining notes are on the crystal's structure and ground state.", "Ho is calculated as trivalent, with its 4f electrons held in the core, so their moment and levels are left out. Its PAW file is pslibrary's, regenerated with an added f projector that was set by agreement with VASP."], "values": {"filled_shells": {"Ho 5d": {"electrons_per_atom": 2.2, "centre_eV": -2.87, "lower_mark_eV": -8.6, "upper_mark_eV": -0.4}, "Co 3d": {"electrons_per_atom": 8.0, "centre_eV": -1.77, "lower_mark_eV": -3.5, "upper_mark_eV": -0.6}, "In 5s": {"electrons_per_atom": 1.0, "centre_eV": -6.19, "lower_mark_eV": -9.3, "upper_mark_eV": -2.9}, "In 5p": {"electrons_per_atom": 2.1, "centre_eV": -3.08, "lower_mark_eV": -8.6, "upper_mark_eV": -0.9}, "Ge 4s": {"electrons_per_atom": 1.4, "centre_eV": -8.87, "lower_mark_eV": -11.1, "upper_mark_eV": -4.5}, "Ge 4p": {"electrons_per_atom": 2.8, "centre_eV": -3.25, "lower_mark_eV": -7.1, "upper_mark_eV": -1.0}}, "states_at_the_fermi_level_per_eV_per_atom": 0.42, "mean_states_per_eV_per_atom_in_ranges_from_the_fermi_level": {"−1.5 to 0 eV": 0.66, "−0.3 to 0 eV": 0.5, "0 to 0.3 eV": 0.34, "0 to 1.5 eV": 0.36}, "shares_at_the_fermi_level_percent": {"Co 3d": 35, "Ho 5d": 31, "Ge 4p": 25, "Ge 4s": 4, "In 5p": 1, "the rest": 4}, "states_at_the_fermi_level_per_eV_per_atom_of_its_element": {"Ho 5d": 0.44, "Co 3d": 0.88, "In 5s": 0.016, "In 5p": 0.12, "Ge 4s": 0.032, "Ge 4p": 0.21}}, "structure": {"cell": {"a": 10.285, "c": 4.153}, "sites": [["Ho", "1a", 0, 0, 0], ["Ho", "2f", 0, 0.5, 0.5], ["Ho", "4k", 0.3212, 0.3256, 0.5], ["Co", "4j", 0.1177, 0.7228, 0], ["In", "1c", 0.5, 0.5, 0], ["Ge", "4j", 0.1124, 0.287, 0], ["Ge", "4j", 0.2129, 0.5149, 0], ["Ge", "4k", 0.0646, 0.8039, 0.5]], "relaxed_in": "r²SCAN", "starting_structure": "a measured one from the Crystallography Open Database"}, "ground_state": {"method": "r²SCAN", "program": "our DFT code", "energy_above_hull_meV_per_atom": 0, "magnetic_order_without_4f_moments": "none"}, "notes_on_the_results": {"notes": ["Within 1.5 eV of the Fermi level the density of states, per eV and atom and averaged over about 0.1 eV, is highest (0.85) at the lower end of that range. Within 1.5 eV of the Fermi level it is lowest (0.21) at +0.40 eV."]}, "run_times": {"this_property": ["Our DFT code, r²SCAN single point with density of states (24 atoms, 144 k-points, 784-point k-mesh for the density of states): 81 s on 16 vCPUs (AMD EPYC)."]}}